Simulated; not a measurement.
{"formula": "In0.378Al0.622Sb", "space_group": "F-43m", "property": "random alloy", "of": {"alloy": "In1-xAlxSb", "x": 0.622}, "method": {"name": "r²SCAN+rVV10 on a special quasirandom cell of 90 atoms, at 0 K and without the entropy of mixing; the gap is HSE06's without spin–orbit coupling, self-consistent on one k-point, plus what a dense mesh adds in the end members, and with degenerate band edges averaged", "program": "The DFT code, and icet 4.0 for the arrangement", "known_error": "In our tests on 14 alloys of tetrahedral semiconductors, the gap (with spin–orbit coupling, where that was calculated) was on average 0.2 eV narrower than the measured one (mostly at low temperature); outside the nitrides the bowing was on average 0.1 eV off, and usually too small; and six alloys' interaction parameters lay on average 0.03 eV from those fitted to phase diagrams, usually above."}, "notes": ["A point with no name holds a band edge of an end member, and in the alloy may lie on a valley's slope.", "The distances are means over each shared site's 4 nearest atoms.", "The formation energy is relative to fcc In, fcc Al and rhombohedral Sb.", "Our list of phases has no other structure of this formula, so none was compared.", "Coordinates of k are in the reciprocal axes of the conventional cell."], "caution": "Some of these results are doubtful; see the notes after them.", "values": {"band_gap_eV": 1.52, "band_gap_with_spin_orbit_eV": 1.32, "gap_type": null, "valence_top_at": "Γ", "conduction_bottom_at": "Γ", "gaps_to_the_conduction_edge_at_other_points_eV": {"L": 1.56, "near k = (0.39, 0.39, 0.39)": 1.65, "near k = (0.89, 0, 0)": 1.7}, "bowing_at_this_x_eV": 0.24, "end_members_gaps_in_this_structure_eV": {"InSb": 0.37, "AlSb": 1.76}, "mixing_energy_meV_per_atom": 6.1, "interaction_parameter_eV_per_shared_site": 0.052, "formation_energy_eV_per_atom": -0.218, "density_g_per_cm3": 4.86, "volume_Å3_per_atom": 31.1, "volume_above_vegards_law_percent": -0.3, "mean_nearest_neighbour_distances_Å": {"In–Sb": 2.81, "Al–Sb": 2.68}}, "structure": {"cell": {"a": 6.29}, "sites": [[{"In": 0.378, "Al": 0.622}, "4a", 0, 0, 0], ["Sb", "4c", 0.25, 0.25, 0.25]], "relaxed_in": "r²SCAN+rVV10", "starting_structure": "one between the relaxed InSb and AlSb, both begun in the structure of InSb, which is a measured one from the Crystallography Open Database"}, "ground_state": {"method": "r²SCAN+rVV10", "program": "dft", "energy_above_hull_meV_per_atom": 6}, "notes_on_the_results": {"notes": ["The direct and indirect gaps are too close to tell which is the smaller.", "The gap with spin–orbit coupling is HSE06's, less the 0.20 eV that the coupling takes from r²SCAN+rVV10's gap in this cell.", "The bowing is of the gap at Γ, which is 0.37 eV in InSb and 2.32 in AlSb.", "The structure is the supercell's average, in InSb's symmetry, and the atoms lie up to 0.19 Å from its sites. A learned potential took the relaxation's first steps, and DFT finished it."]}, "run_times": {"this_property": ["r²SCAN+rVV10 single point, 9 runs (2 atoms): from 2 s (6×6×6 k-mesh, light settings) to 24 s (360 k-points) on 4 vCPUs, summing to 64 s.", "r²SCAN+rVV10 relaxation, 2 runs (2 atoms, 4 steps): 4 s (6×6×6 k-mesh) and 19 s (11×11×11 k-mesh) on 4 vCPUs.", "r²SCAN+rVV10 relaxation (90 atoms, 2×2×2 k-mesh, 4 steps): 19 min on 16 vCPUs (AMD EPYC).", "r²SCAN+rVV10 single point with band energies, 7 runs (2 atoms): from 3 s (7×7×7 k-mesh, bands at 2 k-points) to 5 s (45 k-points, bands at 5 k-points) on 4 vCPUs, summing to 28 s.", "r²SCAN+rVV10 single point with band energies (90 atoms, 1 k-point, bands at 16 k-points): 16 min on 16 vCPUs (AMD EPYC).", "r²SCAN+rVV10+SOC single point with band energies, 3 runs (2 atoms): from 20 s (6×6×6 k-mesh, bands at 7 k-points) to 31 s (45 k-points, bands at 5 k-points) on 4 vCPUs (Intel Xeon), summing to 72 s.", "r²SCAN+rVV10+SOC single point with band energies (90 atoms, 1 k-point, bands at 1 k-point): 11 min on 32 vCPUs (AMD EPYC).", "The learned potential PET-MAD, first guess at the structure, which DFT may not use (2 atoms): 14 s on 4 vCPUs (Intel Xeon).", "The learned potential PET-MAD, relaxations of the shaken end members, with the choice of their supercell (90 atoms): 38 s on 4 vCPUs (Intel Xeon).", "HSE06 single point with band energies, 4 runs (2 atoms, bands at 5 k-points): from 14 s (6×6×6 k-mesh) to 27 s (45 k-points) on 16 vCPUs, summing to 85 s.", "icet and the learned potential PET-MAD, search for a special quasirandom structure, and its relaxation to start DFT from (90 atoms): 34 s on 4 vCPUs (Intel Xeon).", "HSE06 single point with unfolded bands (90 atoms, 1 k-point, bands at 5 k-points): 26 min on 32 vCPUs (AMD EPYC).", "Together these used 30 vCPU-hours.", "Of these, the runs added for a random alloy's supercell used 30 vCPU-hours.", "Its runs, timed or not, include those on its pure end members."]}}